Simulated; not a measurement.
{"formula": "Tl2MnNp2Se6", "space_group": "C2/m", "property": "Mössbauer parameters", "of": {"nucleus": "237Np"}, "method": {"name": "r²SCAN+rVV10", "program": "dft", "known_error": "In our tests its isomer shifts missed 6 measured ones by 6 mm/s on average, of a range of 92."}, "notes": ["The parameters are for atoms at rest. They are calculated with harder PAW data than usual. Velocities are for the γ ray of 59.54 keV. The coupling is eQVzz, for the ground level's tabulated quadrupole moment Q of +3886 mb (Stone, IAEA, INDC(NDS)-0833, 2021).", "The isomer shift is against NpAl₂, from the density at the nucleus by a straight line that is fitted to the measured shifts of 6 sites. So few sites, of which only one is in a metal, make the known error itself unsure. The one of Np(VI) was missed by 16 mm/s when it was left out of the fit. We haven't compared this nucleus's calculated couplings with measured ones.", "Spin–orbit coupling is left out, which can move the gradients at and beside Tl and Np. In our tests it moved some heavy elements' by next to nothing, and Bi's in Bi₂Se₃ by over half.", "The gradients are those of the magnetic state, whose order, uneven filling of the orbitals or slight distortion can give a site a gradient or an asymmetry that the structure's symmetry forbids.", "The remaining notes are on the crystal's structure and ground state.", "A partly filled 5f shell has several states in r²SCAN, and a calculation can end in one that is up to 0.1 eV per atom above the lowest, with another gap and another ranking of the magnetic orders.", "The ground state's moments on neptunium are the spins alone, without the orbital moments that spin–orbit coupling brings. The real moments on neptunium, and their order, may be quite different, or they may vanish.", "r²SCAN puts the filled 5f levels of neptunium too high and the empty ones too low, so the real gap may be much wider than r²SCAN's.", "r²SCAN+rVV10 can choose the wrong magnetic order, or give one to a crystal that really has none."], "caution": "The crystal's structure or ground state is in some doubt; see the notes after the results.", "values": {"sites": {"Np": {"isomer_shift_mm_per_s": -1, "quadrupole_coupling_mm_per_s": null}}}, "structure": {"cell": {"a": 7.016, "b": 12.117, "c": 8.056, "beta": 106.96}, "sites": [["Tl", "4g", 0, 0.168, 0], ["Mn", "2c", 0, 0, 0.5], ["Np", "4h", 0, 0.3332, 0.5], ["Se", "4i", 0.2555, 0, 0.301], ["Se", "8j", 0.2326, 0.1641, 0.7032]], "relaxed_in": "r²SCAN+rVV10", "starting_structure": "a calculated one from the Alexandria database"}, "ground_state": {"method": "r²SCAN+rVV10", "program": "dft", "energy_above_hull_meV_per_atom": 52, "magnetic_order": "antiferromagnetic"}, "notes_on_the_results": {"notes": ["At Np the calculation gives a quadrupole coupling eQVzz of +14.89 mm/s, from Vzz = +7.61 at 48° to its shortest bond (to Se) and η = 0.24, with Vzz in 10²¹ V/m².", "No quadrupole coupling is given as a value, since the f shell may be partly filled, and this calculation can't be relied on for which of its orbitals are filled.", "No hyperfine field is given, since at Np it usually comes mostly from the 5f electrons' orbital moment, which needs spin–orbit coupling.", "The remaining notes are on the crystal's structure and ground state.", "The ground state's band edges weren't searched for again with spin–orbit coupling, so its gap with that may be too wide."]}, "run_times": {"this_property": ["r²SCAN+rVV10 single point with electric field gradients, with its SCF unconverged (22 atoms, 72 k-points, spin-polarised, 800 eV cutoff): 16 min on 32 vCPUs (Intel Xeon).", "r²SCAN+rVV10 single point with electric field gradients (22 atoms, 72 k-points, spin-polarised, 800 eV cutoff): 24 min on 32 vCPUs (Intel Xeon).", "Together these used 21 vCPU-hours."]}}